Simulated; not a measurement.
{"formula": "NiCu5Zn4", "space_group": "P4/mmm", "property": "Bader charges", "method": {"name": "r²SCAN, with Bader's analysis of the density", "program": "our DFT code", "known_error": "In our tests on over 100 crystals, our DFT code's and VASP's mean charges of an element differed by 0.01 e in the median, and by about 0.3 e at most, in perchlorates, where our DFT code's match a calculation with all the electrons."}, "notes": ["Sites are numbered by element in the order of the structure's list, and are given only where an element's atoms differ by 0.05 e or more.", "A Bader charge is not an oxidation state: in a salt it's usually smaller, and in an alloy it also counts how the atoms share the space.", "Our own script averages the atoms' charges, and gives any maximum of the density on a bond between two like atoms of a non-metal or metalloid to those atoms.", "Electrons between the atoms, as in an electride, count as an atom's unless the density has a maximum there."], "caution": "The crystal's structure or ground state is in some doubt; see the notes after the results.", "structure": {"cell": {"a": 2.897, "c": 14.427}, "sites": [["Ni", "1a", 0, 0, 0], ["Cu", "1d", 0.5, 0.5, 0.5], ["Cu", "2h", 0.5, 0.5, 0.093], ["Cu", "2h", 0.5, 0.5, 0.2952], ["Zn", "2g", 0, 0, 0.1914], ["Zn", "2g", 0, 0, 0.3979]], "relaxed_in": "r²SCAN", "starting_structure": "a calculated one from the Alexandria database"}, "values": {"mean_charges_e": {"Ni": -0.09, "Cu": -0.13, "Zn": 0.19}, "charges_of_unlike_sites_e": {"Cu1": -0.17, "Cu2": -0.07, "Cu3": -0.17}, "mean_basin_volumes_Å3": {"Ni": 11.6, "Cu": 12.3, "Zn": 12.0}}, "ground_state": {"method": "r²SCAN", "program": "our DFT code", "energy_above_hull_meV_per_atom": 55, "magnetic_order": "ferromagnetic", "kind_of_order_is_decided_in_this_method": false}, "notes_on_the_results": {"notes": ["The remaining notes are on the crystal's structure and ground state.", "The magnetic order is undecided, since the lowest states are too close to rank with confidence. DFT often gives a metal weak moments that the real one lacks, so this one's may not be real."]}, "run_times": {"this_property": ["Our DFT code, r²SCAN single point with Bader charges (10 atoms, 784 k-points, spin-polarised): 69 s on 16 vCPUs (AMD EPYC)."]}}